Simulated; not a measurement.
{"formula": "CaF2", "space_group": "Fm-3m", "property": "point defect", "of": {"defect": "interstitial Cu"}, "method": {"name": "HSE06 supercell at one k-point, with the atoms relaxed from where r²SCAN left them after a search in PBEsol, and corrected for its size, with r²SCAN's changes of energy in a larger supercell of 117 atoms", "program": "VASP 6.6.1, with our DFT code for the band gap and the permittivities, and pydefect 0.10.1 for the correction", "known_error": "This sort of defect wasn't checked systematically, but donors' levels deeper than 0.1 eV were 0.3 eV from measured ones on average, and anion vacancies' 0.5 eV; those tests had no larger supercell and no relaxation in the hybrid."}, "notes": ["Charges from +3 to −1 were calculated, in a supercell of 60 atoms whose images lie 10.2 Å apart. There, at one mean-value k-point, away from Γ, VASP relaxed eight defect structures with PBEsol, and then, with r²SCAN, the best at each charge that the defect held. A relaxation stops, often at its first step in the second functional, once it is predicted to gain under 4 meV more in the first or 8 meV in the second, and that gain is counted. One that runs out of steps may have up to 50 meV left. The size correction (after Kumagai and Oba) uses a static permittivity of 7.2.", "Where Cu has a partly filled d or f shell, its levels are less sure, since its starting structures and spins are r²SCAN's, and a hybrid too can misplace such a shell.", "Each charge's spin was chosen in PBEsol, at a k-point that splits degenerate levels, so a higher one may be the true one. Only the nearest neighbours are listed, so longer bonds may be left out.", "The remaining notes are on the crystal's structure and ground state.", "The gap of a halide in r²SCAN is typically 25 to 35% too narrow, by our tests."], "caution": "Some of these results are doubtful; see the notes after them.", "structure": {"cell": {"a": 5.44}, "sites": [["Ca", "4a", 0, 0, 0], ["F", "8c", 0.25, 0.25, 0.25]], "relaxed_in": "r²SCAN", "starting_structure": "a measured one from the Crystallography Open Database"}, "values": {"host_band_gap_eV": 9.45, "stable_charges": [2, 1, 0, -1], "transition_levels": [{"charges": "+2/+1", "above_valence_band_eV": 3.22, "below_conduction_band_eV": 6.23}, {"charges": "+1/0", "above_valence_band_eV": 7.51, "below_conduction_band_eV": 1.93}, {"charges": "0/-1", "above_valence_band_eV": 7.67, "below_conduction_band_eV": 1.78}], "capture_of_a_carrier": {"charge_before": 2, "captures": "electron", "zero_phonon_line_eV": 6.23, "relaxation_energy_eV": 2.33, "mean_phonon_energy_meV": 49, "huang_rhys_factor": 47.5, "classical_barrier_to_nonradiative_capture_eV": 1.64, "emission_peak_if_radiative_eV": 3.9, "emission_width_at_300_K_eV": 0.92}}, "ground_state": {"method": "r²SCAN", "program": "our DFT code", "energy_above_hull_meV_per_atom": 0, "magnetic_order": "none"}, "notes_on_the_results": {"notes": ["VASP then relaxed the perfect cell and five of the defect's structures in HSE06, on the same lattice. The perfect cell's atoms hardly moved. The valence-band top is the perfect cell's highest level, moved by r²SCAN's step from its k-point to the true top, and the gap of 9.4 eV is HSE06's by our DFT code.", "With r²SCAN, VASP also relaxed the states that are stable or nearly so in a larger supercell, of 117 atoms whose images lie 12.8 Å apart, and corrected them likewise. That changed their energies by −0.08 eV at +3, −0.22 eV at +2, −0.03 eV at +1, −0.02 eV at 0 and −0.05 eV at −1. HSE06 wasn't run in that cell, and its energies at those charges are given the same changes. A still larger cell might move a level by up to as much again, either way.", "As the Fermi level rises through the gap, the defect's charge goes from +2 to +1, then 0, then −1. (+2/+1) lies 3.22 eV above the valence-band top and 6.23 eV below the conduction-band bottom. (+1/0) lies 7.51 eV above the valence-band top and 1.93 eV below the conduction-band bottom. (0/−1) lies 7.67 eV above the valence-band top and 1.78 eV below the conduction-band bottom.", "Counting from the valence-band top, the study from r²SCAN's energies, in the same gap, has (+3/+2) at 0.21 eV; (+2/+1) at 3.00 eV; (+1/0) at 7.36 eV; (0/−1) at 7.50 eV.", "At a charge of +1, it has 8 F at 2.28 to 2.31 Å. At a charge of 0, with one unpaired electron and 54% of the atoms' spin on one Cu, it has 8 F at 2.45 Å and 6 Ca at 2.80 Å. At a charge of +2, with one unpaired electron and 80% of the atoms' spin on one Cu, it has 6 F at 1.97 to 2.39 Å. At a charge of −1, it has 8 F at 2.57 Å and 6 Ca at 2.72 Å.", "The defect's own relaxation in HSE06 gained 0.04 eV at +3, 0.02 eV at +2, 0.00 eV at +1, 0.00 eV at 0 and 0.01 eV at −1.", "At a charge of +2 the defect can capture an electron from the conduction-band bottom, which frees 6.23 eV. The atoms then move, by 4.2 amu^½ Å in mass-weighted distance, and give 2.33 eV to phonons, so the emission peaks at 3.90 eV. Of that relaxation, 0.69 eV is the correction for the cell's size, mostly for the ions' polarisation beyond it. The motion and its forces are only those within the cell. By the forces that set off that motion, the phonons' mean energy is 49 meV, and so the Huang–Rhys factor is 48. That makes the band 0.79 eV wide at half its height in the cold, and 0.92 eV at 300 K. The two states' parabolas cross 1.6 eV up, which is the classical barrier to capture without light. Any error in HSE06's gap passes into these energies. Stiff modes rule the phonons' mean energy, so the Huang–Rhys factor is a lower bound. In our one test, HSE06 put the emission of C in GaN 0.6 eV too low.", "The charge 0 is stable by only 0.08 eV, which is within this method's error, so it may not be stable at all. HSE06 often makes so wide a gap too narrow, by a few tenths of an eV or, in the widest, by over 2 eV, so levels may lie further from one edge or both than is given, and one just inside the true gap may be missed.", "The remaining notes are on the crystal's structure and ground state.", "Only estimates put some other structures of this formula higher, so one may still be lower. They rest partly on a stored DFT result in our DFT code's r²SCAN+rVV10, shifted by a fit to the scale of our DFT code's r²SCAN, and partly on a structure that a learned potential relaxed, and DFT didn't."]}, "run_times": {"this_property": ["Our DFT code, r²SCAN single point (3 atoms, 6×6×6 k-mesh): 3 s on 4 vCPUs (AMD EPYC).", "Our DFT code, HSE06 single point with band energies (3 atoms, 5×5×5 k-mesh, bands at 3 k-points): 5 s on 16 vCPUs (AMD EPYC).", "Our DFT code, r²SCAN single point with band energies (3 atoms, 432 k-points, bands at 4 k-points): 3 s on 4 vCPUs (AMD EPYC).", "Our DFT code, r²SCAN DFPT Γ-point phonons, permittivity and Born charges with their ground state (3 atoms, 6×6×6 k-mesh, 6×6×6 k-mesh for the density and further k-points of its own for the field's response): 6 s on 4 vCPUs (AMD EPYC).", "pydefect, finite-size charge corrections, 20 runs: 2 to 3 s each on 4 vCPUs, summing to 45 s.", "Its runs, timed or not, include those on the perfect crystal, and the semilocal search for the defect's structures."]}}